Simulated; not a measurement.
{"formula": "PbBrF", "space_group": "P4/nmm", "property": "the elastic constants, and the bulk, shear and Young's moduli, in a hybrid", "method": {"name": "small strains in a hybrid, starting from the crystal as relaxed in PBE0", "program": "dft", "run_in": "PBE0", "as_run": ["The DFT code strained the relaxed crystal in PBE0. Its stresses are corrected for a coarse k-mesh by runs of r²SCAN."], "by_quantity": ["bulk modulus: PBE0, Hill's mean"], "in_general": "The crystal is strained slightly along each independent direction, in the hybrid that relaxed it and its own magnetic order. Each cell's atoms are relaxed on a coarse k-mesh, and r²SCAN's change of stress on a fine one corrects for that, except in a magnetic or correlated insulator, or where a strain nearly closes r²SCAN's gap. The moduli are Hill's means at 0 K. The DFT code relaxes the crystal and each strained cell's atoms, and gives the stresses. Our own scripts combine them and fit the constants."}, "notes": ["The DFT code strained the relaxed crystal in PBE0. Its stresses are corrected for a coarse k-mesh by runs of r²SCAN."], "caution": "Some of these results are doubtful; see the notes after them.", "structure": {"origin_choice": 2, "cell": {"a": 4.163, "c": 7.939}, "sites": [["Pb", "2c", 0.25, 0.25, 0.1863], ["Br", "2c", 0.25, 0.25, 0.6562], ["F", "2a", 0.75, 0.25, 0]], "relaxed_in": "PBE0", "starting_structure": "a measured one from the Crystallography Open Database"}, "values": {"bulk_modulus_in_GPa": 27, "shear_modulus_in_GPa": 14, "Young's_modulus_in_GPa": 36}, "notes_on_the_results": {"notes": ["Elastic constants in GPa (atoms relaxed under strains of about 1%, x along a and y in the plane of a and b): C₁₁ = 72.4, C₁₂ = 34.2, C₁₃ = 24.3, C₃₃ = 18.7, C₄₄ = 16.3, C₆₆ = 27.3.", "A polycrystal, by Hill's mean: bulk modulus 27.0 GPa, shear modulus 13.9 GPa, Young's modulus 35.5 GPa, Poisson's ratio 0.28. The crystal is so anisotropic that the mean is only a rough guide, since Reuss's and Voigt's bounds put the bulk modulus between 17.4 and 36.6 GPa and the shear modulus between 10.4 and 17.4 GPa.", "Held at PBE0's lattice and not its own, and with its atoms relaxed, r²SCAN gives a bulk modulus of 29.1 GPa and a shear modulus of 14.8 GPa."]}, "run_times": {"this_calculation": ["r²SCAN relaxation in a fixed cell for the elastic constants, 5 runs (6 atoms, 128 k-points): from 10 s (4 steps) to 18 s (6 steps) on 4 vCPUs (AMD EPYC), summing to 70 s.", "PBE0 relaxation in a fixed cell for the elastic constants, 4 runs (6 atoms, 32 k-points): from 7 s (2 steps) to 14 s (4 steps) on 16 vCPUs (AMD EPYC), summing to 41 s.", "r²SCAN single point for the elastic constants, 8 runs (6 atoms): from 4 s (32 k-points) to 6 s (128 k-points) on 4 vCPUs (AMD EPYC), summing to 39 s.", "Together these used 18 vCPU-minutes."]}}